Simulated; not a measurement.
{"material": "amorphous Al₀.₉Er₀.₁O₁.₅ on GaN", "family": "amorphous insulators on GaN and silicon carbide", "design": {"channel": "GaN", "host": "Al", "guest": "Er", "share": 0.1, "nitrogen": 0}, "what": "one cell of amorphous Al₀.₉Er₀.₁O₁.₅", "formula": "Al43Er5O72", "method": "Quenched from the melt with the learned potential PET-MAD, which also gave the vibrations, and relaxed with its cell in r²SCAN (our DFT code). The gap with vibrations is from one snapshot, so its difference from the gap at rest is noisy. A gap is at Γ. It passes over one filled level for every 20 anions, and up to as many empty ones that are spread over fewer than ten atoms. Our DFT code is version 0.2.0, and VASP is version 6.6.1, in our patched build r10. PET-MAD gives forces in two ways, as the gradient of its energy and by a quicker direct prediction, which needn't agree with it. This cell was quenched with the gradient, and the glasses in the method's own check against measurements with the direct forces. The optical permittivity is from r²SCAN in VASP.", "check_against_measurements": {"summary": "Barriers for holes were compared with 18 photoemission values from three groups, mostly of simple oxides on GaN. A change of insulator within one group's values was 0.63 eV off, against 1.03 eV for predicting no change, but among the metal oxides alone it was hardly better than predicting no change. Barriers for electrons failed the same check (1.6 eV off, no better than no change), and oxynitrides, the interface's own dipole and the other properties are unchecked.", "properties": {"barrier for holes": {"bar": "missed, with an error in a change of 0.63 eV, where 0.5 was allowed and predicting no change gives 1.03", "least_change_taken_as_resolved": "0.65 eV"}}, "failed": {"barrier for electrons": "an error in a change of 1.63 eV, against a bar of 0.50 and 1.60 for predicting no change"}}, "known_limit": "Against 12 measured cases on GaN and SiC, ten of this method's conduction edges were within about 0.8 eV, as often high as low. MgO's was about 3 eV too low, and that of an oxide of Al and Ti 1.5 eV too high. So a change in the barrier for electrons between insulators was no better than predicting none. Where our DFT code holds a lanthanide's 4f shell in the core, it uses pslibrary's PAW files with an added f projector. That projector was set by agreement with VASP, so a repeat in VASP isn't wholly independent.", "caveats": ["The learned potential treated Er as Y. DFT has Er with its 4f shell in the core, so the edges leave out any 4f levels.", "By our own rule, a cell is partly crystallised if its cations' strongest Bragg peak is over half a perfect crystal's. Glassy ones have 0.15 to 0.4 of it, and some lie between.", "The hybrid's gaps of these glasses can miss those of real films by about 2 eV either way. Silica's is 9.9 eV against a measured 8.9 (Afanas'ev and Stesmans, 2000), and MgO's barriers on GaN are 2.3 eV for holes and 0.1 for electrons, against a measured 1.2 and 2.8 (Supardan and colleagues, 2019)."], "quench_ps": 14.4, "partly_crystallised": false, "density_g_cm3": 3.882, "optical_permittivity_zz": 2.893, "gap_ev": {"r2scan": 4.528, "hse06": 5.606, "dielectric_dependent_pbe0": 7.309, "dielectric_dependent_pbe0_with_vibrations": 7.149}, "cations": {"Al": {"anions_around": 4.535, "median_bond_angstrom": 1.811}, "Er": {"anions_around": 7.0, "median_bond_angstrom": 2.266}}, "largest_force_left_ev_angstrom": 0.031, "structure_from_learned_potential": {"lattice_angstrom": [[11.111, 0.0, 0.0], [0.0, 11.111, 0.0], [0.0, 0.0, 11.111]], "sites_fractional": [["Al", 0.6041, 0.1812, 0.4987], ["O", 0.3211, 0.6684, 0.3882], ["Al", 0.0529, 0.3945, 0.3357], ["O", 0.0618, 0.8731, 0.7301], ["O", 0.695, 0.5254, 0.7716], ["O", 0.1933, 0.6472, 0.7322], ["O", 0.2735, 0.8564, 0.8562], ["Al", 0.8822, 0.2406, 0.1744], ["O", 0.6102, 0.3682, 0.9132], ["Al", 0.7957, 0.8399, 0.2497], ["O", 0.4711, 0.8005, 0.7732], ["Er", 0.1816, 0.3547, 0.6396], ["O", 0.4227, 0.7216, 0.0124], ["O", 0.4742, 0.5793, 0.8286], ["Al", 0.8641, 0.1669, 0.5909], ["O", 0.1169, 0.0635, 0.8874], ["O", 0.5683, 0.9247, 0.9496], ["O", 0.1085, 0.7396, 0.5156], ["O", 0.7184, 0.7495, 0.8681], ["O", 0.8463, 0.3166, 0.5449], ["O", 0.6635, 0.2787, 0.3917], ["O", 0.6688, 0.7141, 0.6432], ["O", 0.8654, 0.3846, 0.876], ["O", 0.2707, 0.5053, 0.5526], ["O", 0.0191, 0.6981, 0.1663], ["Al", 0.4176, 0.8593, 0.9331], ["Al", 0.0254, 0.3637, 0.9376], ["O", 0.6977, 0.1366, 0.9061], ["Al", 0.2526, 0.8137, 0.451], ["Al", 0.5608, 0.8639, 0.3822], ["Al", 0.9192, 0.0623, 0.3332], ["Er", 0.1379, 0.1275, 0.0855], ["Al", 0.4271, 0.0886, 0.0925], ["O", 0.0796, 0.491, 0.0131], ["O", 0.3372, 0.8131, 0.5945], ["O", 0.0843, 0.3131, 0.8041], ["Al", 0.2153, 0.0774, 0.5436], ["Al", 0.3115, 0.7488, 0.7388], ["O", 0.5561, 0.8389, 0.2154], ["O", 0.5557, 0.292, 0.1726], ["O", 0.394, 0.402, 0.3524], ["Al", 0.6324, 0.6267, 0.2573], ["Al", 0.4296, 0.1599, 0.7054], ["O", 0.2934, 0.159, 0.4291], ["Al", 0.7352, 0.4829, 0.9258], ["O", 0.9015, 0.3629, 0.2924], ["O", 0.0117, 0.1492, 0.2343], ["O", 0.7643, 0.8715, 0.0894], ["Al", 0.028, 0.8744, 0.5685], ["O", 0.7699, 0.5276, 0.5028], ["Al", 0.643, 0.619, 0.5203], ["O", 0.1532, 0.9476, 0.4874], ["O", 0.1055, 0.9306, 0.067], ["O", 0.3465, 0.0498, 0.6273], ["Al", 0.8002, 0.7811, 0.7198], ["Al", 0.4526, 0.9194, 0.6488], ["Al", 0.005, 0.6329, 0.022], ["Al", 0.3502, 0.3099, 0.9356], ["Al", 0.1242, 0.9015, 0.9005], ["Al", 0.5229, 0.4222, 0.2532], ["O", 0.5667, 0.9129, 0.5378], ["O", 0.329, 0.1356, 0.209], ["Al", 0.7745, 0.3955, 0.4061], ["Al", 0.2212, 0.4484, 0.0914], ["Al", 0.6355, 0.177, 0.2629], ["O", 0.2091, 0.2976, 0.004], ["O", 0.5347, 0.1022, 0.3726], ["O", 0.0455, 0.4878, 0.615], ["O", 0.722, 0.9053, 0.3767], ["O", 0.5195, 0.2492, 0.6106], ["O", 0.791, 0.1305, 0.2587], ["O", 0.8686, 0.8482, 0.5727], ["O", 0.3861, 0.9056, 0.3667], ["O", 0.4926, 0.5727, 0.1915], ["O", 0.37, 0.4502, 0.0115], ["O", 0.3685, 0.948, 0.0629], ["O", 0.7374, 0.9318, 0.7266], ["O", 0.5897, 0.7012, 0.3949], ["Er", 0.5319, 0.4218, 0.7259], ["Al", 0.0567, 0.7151, 0.7675], ["O", 0.5145, 0.5295, 0.5501], ["Al", 0.5965, 0.6808, 0.7863], ["Al", 0.7487, 0.7085, 0.0256], ["Al", 0.6112, 0.2453, 0.0162], ["O", 0.1726, 0.36, 0.2248], ["O", 0.0797, 0.5477, 0.3744], ["Er", 0.3695, 0.755, 0.1975], ["Al", 0.7312, 0.9374, 0.5528], ["O", 0.1402, 0.3216, 0.4438], ["O", 0.9137, 0.6669, 0.7293], ["O", 0.0561, 0.7468, 0.924], ["O", 0.8985, 0.1637, 0.757], ["O", 0.6379, 0.5844, 0.0147], ["O", 0.5829, 0.0773, 0.1382], ["O", 0.1795, 0.8043, 0.285], ["O", 0.7213, 0.0991, 0.5619], ["O", 0.7638, 0.6901, 0.2041], ["Al", 0.0575, 0.1566, 0.7786], ["Al", 0.6474, 0.0039, 0.8332], ["O", 0.2389, 0.5916, 0.162], ["O", 0.765, 0.2747, 0.0672], ["Al", 0.3856, 0.5376, 0.4546], ["O", 0.4504, 0.1953, 0.9797], ["Al", 0.1386, 0.6461, 0.2678], ["O", 0.8567, 0.5942, 0.9902], ["Al", 0.132, 0.5857, 0.5309], ["Al", 0.0589, 0.8516, 0.1907], ["Al", 0.831, 0.2257, 0.9116], ["Al", 0.3838, 0.063, 0.343], ["O", 0.5162, 0.039, 0.7536], ["O", 0.663, 0.4791, 0.3059], ["O", 0.361, 0.2918, 0.7757], ["O", 0.1276, 0.1595, 0.6394], ["O", 0.941, 0.0719, 0.4879], ["Al", 0.6175, 0.9274, 0.098], ["Er", 0.8651, 0.4764, 0.6712], ["O", 0.9385, 0.9105, 0.2752], ["Al", 0.4765, 0.5737, 0.9976], ["Al", 0.2656, 0.2967, 0.3456], ["O", 0.9705, 0.232, 0.0165]]}, "structure_after_r2scan": {"lattice_angstrom": [[11.052, 0.217, -0.184], [0.217, 11.192, -0.16], [-0.184, -0.16, 10.898]], "sites_fractional": [["Al", 0.6074, 0.1901, 0.5047], ["O", 0.3122, 0.6589, 0.3943], ["Al", 0.0581, 0.3997, 0.3363], ["O", 0.0496, 0.8738, 0.7319], ["O", 0.6835, 0.5277, 0.7664], ["O", 0.1916, 0.6502, 0.7135], ["O", 0.2686, 0.8446, 0.8525], ["Al", 0.8899, 0.238, 0.1764], ["O", 0.6062, 0.378, 0.9099], ["Al", 0.8027, 0.8314, 0.257], ["O", 0.4767, 0.8124, 0.781], ["Er", 0.1766, 0.3491, 0.6341], ["O", 0.41, 0.7343, 0.0197], ["O", 0.4507, 0.6013, 0.8128], ["Al", 0.8697, 0.1631, 0.594], ["O", 0.1251, 0.0611, 0.884], ["O", 0.562, 0.9312, 0.9592], ["O", 0.1018, 0.742, 0.5116], ["O", 0.7219, 0.7547, 0.8691], ["O", 0.8546, 0.3117, 0.5479], ["O", 0.6631, 0.2841, 0.3968], ["O", 0.664, 0.7159, 0.6434], ["O", 0.8602, 0.3819, 0.8728], ["O", 0.2781, 0.4926, 0.5627], ["O", 0.0194, 0.6979, 0.1665], ["Al", 0.4078, 0.872, 0.9372], ["Al", 0.0214, 0.3612, 0.9378], ["O", 0.7011, 0.1366, 0.9116], ["Al", 0.2456, 0.8087, 0.4588], ["Al", 0.561, 0.8589, 0.3823], ["Al", 0.9275, 0.0588, 0.3322], ["Er", 0.1492, 0.1188, 0.0797], ["Al", 0.4305, 0.1075, 0.0896], ["O", 0.079, 0.4889, 0.0086], ["O", 0.3428, 0.8057, 0.5972], ["O", 0.0828, 0.3138, 0.8019], ["Al", 0.214, 0.0755, 0.5413], ["Al", 0.3268, 0.7316, 0.7432], ["O", 0.5512, 0.8279, 0.2109], ["O", 0.5615, 0.289, 0.1697], ["O", 0.3958, 0.3972, 0.3462], ["Al", 0.6348, 0.6236, 0.2527], ["Al", 0.4313, 0.1627, 0.7053], ["O", 0.2945, 0.152, 0.4322], ["Al", 0.731, 0.4856, 0.9218], ["O", 0.9065, 0.3609, 0.2955], ["O", 0.0198, 0.1383, 0.2334], ["O", 0.7645, 0.8673, 0.0969], ["Al", 0.0182, 0.8829, 0.563], ["O", 0.7728, 0.5248, 0.5059], ["Al", 0.6417, 0.6155, 0.5211], ["O", 0.1532, 0.9449, 0.4896], ["O", 0.0962, 0.9299, 0.0621], ["O", 0.3432, 0.0493, 0.6342], ["Al", 0.7984, 0.7813, 0.7186], ["Al", 0.452, 0.9188, 0.6531], ["Al", 0.0045, 0.6315, 0.0181], ["Al", 0.3495, 0.3132, 0.9297], ["Al", 0.1214, 0.8998, 0.8952], ["Al", 0.5266, 0.4197, 0.2536], ["O", 0.5653, 0.9146, 0.5396], ["O", 0.335, 0.1549, 0.2154], ["Al", 0.7797, 0.3929, 0.4071], ["Al", 0.2213, 0.4468, 0.0905], ["Al", 0.6383, 0.1753, 0.2682], ["O", 0.2181, 0.2918, 0.0067], ["O", 0.5379, 0.1092, 0.3799], ["O", 0.045, 0.4878, 0.6131], ["O", 0.7177, 0.9033, 0.3746], ["O", 0.5193, 0.2547, 0.6175], ["O", 0.7971, 0.1343, 0.2615], ["O", 0.8617, 0.8434, 0.5703], ["O", 0.3917, 0.9051, 0.3612], ["O", 0.4928, 0.5682, 0.1843], ["O", 0.3636, 0.4586, 0.9973], ["O", 0.3453, 0.9882, 0.0412], ["O", 0.7397, 0.9337, 0.7327], ["O", 0.5863, 0.697, 0.3926], ["Er", 0.5155, 0.4314, 0.7221], ["Al", 0.0546, 0.7163, 0.7618], ["O", 0.5173, 0.5256, 0.5456], ["Al", 0.5967, 0.6863, 0.7885], ["Al", 0.7478, 0.7102, 0.0263], ["Al", 0.6172, 0.2562, 0.0109], ["O", 0.1706, 0.3626, 0.2207], ["O", 0.0851, 0.5487, 0.3794], ["Er", 0.3704, 0.741, 0.2114], ["Al", 0.7278, 0.9411, 0.5568], ["O", 0.1478, 0.3168, 0.4379], ["O", 0.9119, 0.6633, 0.7279], ["O", 0.0585, 0.7397, 0.922], ["O", 0.9015, 0.1597, 0.761], ["O", 0.6278, 0.5989, 0.0008], ["O", 0.5771, 0.0698, 0.1539], ["O", 0.1844, 0.8041, 0.2841], ["O", 0.7251, 0.1019, 0.5653], ["O", 0.7657, 0.6848, 0.206], ["Al", 0.0625, 0.1576, 0.7784], ["Al", 0.6471, 0.0016, 0.8432], ["O", 0.2407, 0.5884, 0.1647], ["O", 0.7716, 0.2809, 0.0667], ["Al", 0.3807, 0.5258, 0.4556], ["O", 0.4608, 0.2048, 0.9732], ["Al", 0.1431, 0.6453, 0.2764], ["O", 0.8538, 0.5908, 0.9899], ["Al", 0.1391, 0.5903, 0.549], ["Al", 0.0602, 0.8497, 0.1863], ["Al", 0.8342, 0.2229, 0.9108], ["Al", 0.3916, 0.0617, 0.3447], ["O", 0.5204, 0.0433, 0.755], ["O", 0.6685, 0.4771, 0.3004], ["O", 0.3536, 0.2961, 0.7682], ["O", 0.1188, 0.16, 0.6324], ["O", 0.9422, 0.0542, 0.4935], ["Al", 0.6157, 0.9234, 0.1088], ["Er", 0.8684, 0.4754, 0.6742], ["O", 0.9417, 0.9056, 0.2793], ["Al", 0.464, 0.5846, 0.9955], ["Al", 0.2703, 0.284, 0.3335], ["O", 0.9777, 0.2302, 0.0155]]}, "run_times": ["r²SCAN and HSE06 on the channel's crystal in our DFT code (4 atoms): 11 s on 16 vCPUs (Intel Xeon).", "melt and quench of the insulator on the channel with PET-MAD, 10 runs (302 atoms): 884 to 2,356 s each on 16 vCPUs (AMD EPYC, Intel Xeon).", "r²SCAN relaxation of the stack in our DFT code, 10 runs (392 atoms): 350 to 906 s each on 16 vCPUs (Intel Xeon).", "melt, quench and vibrations of the glass with PET-MAD, on its energy's gradient, 6 runs (120 atoms): 4,378 to 6,152 s each on 4 vCPUs (AMD EPYC).", "r²SCAN relaxation of the glass in our DFT code, 6 runs (120 atoms): 99 to 386 s each on 16 vCPUs (AMD EPYC, Intel Xeon).", "levels of the glass in our DFT code, once with HSE06 and twice with dielectric-dependent PBE0, 6 runs (120 atoms): 188 to 374 s each on 16 vCPUs (AMD EPYC, Intel Xeon)."]}